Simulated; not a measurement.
{"subject": "A step of wet etching: the Ti–O bond of Ti(OH)₃–OTi(OH)₃, attacked in water by F⁻, with 1 further water molecule", "context": "The cluster is a free molecule that stands for one site of TiO₂, with no lattice to hold it. A metal starts with at most four neighbours here, fewer than it has in many solids, and so may react far more easily than its film. Its levels include its uptake of water, which is taken to be fast, so they aren't like for like with a nonmetal's. It can take up only the case's own few waters, which it shares with any second metal, so it may still have too few. The etchant is met in ammonium fluoride and buffered HF. Clusters and etchants are crossed systematically, so this needn't be a workable etch, and one step's rate isn't a film's etch rate.", "cluster_smiles": "[OH][Ti]([OH])([OH])[O:2][Ti:1]([OH])([OH])[OH]", "etchant_smiles": "[F-:3]", "numbered_atoms": "1 is the centre, 2 leaves it, and 3 or an atom like it attacks. Protons on N, O, S and halogens are free to move, so the names are of the starting forms.", "total_charge": -1, "method": {"search": "A learned potential (OrbMol-v2), with a correction for the solvent that we fitted to DFT, searched at random for the complexes, intermediates and saddles, with protons passing directly or by way of the other molecules. It kept only paths on which the named etchant breaks the named bond, though a water may bind the centre too, and which leave the cluster's other bonds whole. So an attack by another of the molecules, on another bond or on a capping group may be faster. It also left out structures with a further bridge to a metal, which can be much lower. Most of that search ran on a quicker network that we taught to copy the potential, which then refined the lowest. A second search tried more of the waters on each metal, and other ways of sharing them and their protons, at the minima and saddles of the likelier paths, and a third did so again at those that then seemed to decide the barrier. DFT converged those that seemed clearly lower, and ωB97M-V chose among them. B3LYP-D4 binds each of a metal's ligands about 10 kJ/mol more weakly than ωB97M-V. That, and its liking for H₃O⁺, were then allowed for in choosing those forms, the paths and the side wells. All structures are closed shells, so no path by way of radicals, or of the solid's own electrons and holes, was searched.", "structures_and_vibrations": "B3LYP-D4 in PySCF, in a C-PCM continuum of water with SMD's radii (but at least 2 Å for metals), then converged the lowest candidates, followed each saddle downhill to both its ends by relaxations in short steps, and gave the vibrations, by differences of its forces. Its basis is def2-SVP on H to F, and def2-TZVP on heavier atoms without the main groups' f functions, with diffuse functions on N, chalcogens and halogens. Every structure, vibration and energy here is from DFT or beyond. ", "energies": "Final energies are single points by PySCF, in the def2-TZVPD basis with density fitting, in SMD's continuum of water at 25 °C, with SMD18's radii for Br and I and at least 2 Å for each metal. Elements past Kr have def2's scalar-relativistic core potentials, and there is no other relativity, no spin–orbit coupling and no counterpoise correction. The second continuum is C-PCM, with 1.2 times the van der Waals radii (1.32 Å for H, and at least 2.4 Å for metals) and no surface tensions. The values in a vacuum are on the same structures. There most ions with two or more negative charges don't bind their last electrons, which only the basis holds in. CCSD(T) is a composite estimate of its basis limit in a vacuum, with ωB97M-V's solvation energy added: Hartree–Fock in quadruple zeta, MP2's correlation extrapolated from triple and quadruple zeta (both by PySCF), and Psi4's DLPNO-CCSD(T) less its local MP2 in triple zeta, with its normal cut-offs, but for a tight one on pairs and looser ones on triples. The bases are jun-cc-pV(n+d)Z for H, B to F and Al to Cl, cc-pwCVnZ for the d block, and aug-cc-pwCVnZ less its highest diffuse shell for the heavier p block, with core potentials from Cu on. The d block's outer cores and the heavier p block's d shells are correlated, and other cores are frozen. On 14 small reactions of ours, the local approximation was 0.014 eV (0.6% of their mean size) from canonical CCSD(T) on average, and at most 0.04 eV (3%), and bound every complex a little too weakly.", "charges_and_bond_orders": "Charges, Wiberg's bond orders (both in intrinsic atomic orbitals) and frontier levels are ωB97M-V's in SMD. Atoms are numbered by their lines in that point's own structure, and angles are in degrees.", "free_energies": "A free energy adds to each method's energy the zero-point and thermal terms of a rigid rotor and harmonic oscillator, with Grimme's free-rotor entropy for soft modes, at 1 mol/L. Each state is the lowest arrangement that was found for it, with no symmetry number or entropy of conformers, so values are for one bond. Changes of conformer and of hydrogen bonds, the moves of protons away from an intermediate's centre or within the reactants' and products' complexes, and a metal's uptake of water are all taken to be fast.", "barriers_and_rates": "The barrier is the largest rise in free energy along the path, from the separate reactants, their complex, or any intermediate that is reached before that rise's top. B3LYP-D4, with estimated thermal terms, judges which minima off the path are so reached. But where such a minimum seemed deep enough to raise the barrier, and its way in lay within about 30 kJ/mol of that top, ωB97M-V at 25 °C settles it for all methods. Every method's barrier is along the path that is lowest by ωB97M-V, which needn't be its own lowest. Rates are Eyring's, with no tunnelling or recrossing. The continuum is that of pure water at 25 °C at every temperature, which is a rough stand-in for a hot or concentrated bath, and its own entropy is counted in the energy. Bringing molecules together costs a gas's entropy here, so a barrier from the separate reactants probably grows too fast with temperature, by roughly 15 kJ/mol in 100 K, and these rates give no reliable activation energy."}, "known_errors": "These calculations missed their check against measurements, in every method. On 31 measured rates of molecules in water, ωB97M-V's barriers are 13 kJ/mol (17%) off on average, which is over a hundredfold in rate. It orders 49 of 53 clearly different pairs of molecules' rates rightly, but its differences are about as far off as the measured ones are large. Against 19 etch rates of Si, Ge and their compounds, each taken as one site's barrier, it's 27 kJ/mol (30%) off, and orders only 16 of 21 clear pairs rightly, so it doesn't predict selectivities. Its 22 activation energies are 30 kJ/mol (51%) too low on average. No molecule tested an oxidation, fluoride's attack on Si, or any bond of Si or Ge but Si–O, and nothing tested HfO₂, ZrO₂, a low-k film or any III–V compound but AlN. For metals, ωB97M-V's barriers are 15 kJ/mol (29%) too low on average for eight exchanges on dissolved Al and Ga. Against nine etch rates of metals' oxides they are 44 (54%) too low, and order only 8 of 14 clear pairs rightly. The continuum alone hydrates a small ion too weakly, so with few waters the separate reactants lie too high, by tens of kJ/mol where there are none, and the levels above them are too low. The barrier can still be much higher, with so little water to carry a proton or hydrate the group that leaves. In our own tests, three new searches in place of the one, with an earlier and less thorough way of following them up, moved 102 barriers by 4 kJ/mol (6%) on average, 13 of them by over 10, and by at most 26. Converging and vibrating the structures again in a triple-zeta basis on every atom moved 21 smaller cases' barriers by 1.2 kJ/mol (1.4%) on average, and by at most 4. The forces leave out the grid's response. Adding it, on a finer grid, moved 34 structures' free energies by 0.3 kJ/mol on average (0.4% of a typical barrier), and by at most 3.", "separate_reactants": {"about": "The zero of every level is the cluster alone at 1 mol/L, and the etchant together with its waters at 1 mol/L, each in the continuum. Its metal has taken up no more water there, so the other levels include any that it then binds.", "cluster": {"centre": "Ti6", "centre's_charge": 1.53, "centre's_neighbours": [{"atoms": "Ti6–O5", "group": "O(Ti), which leaves", "length_ang": 1.803, "bond_order": 0.99, "charge": -0.75, "hydrogen_bonds_accepted": 0}, {"atoms": "Ti6–O7", "group": "OH", "length_ang": 1.813, "bond_order": 0.99, "charge": -0.79, "hydrogen_bonds_accepted": 0, "angle_from_the_leaving_atom": 113}, {"atoms": "Ti6–O8", "group": "OH", "length_ang": 1.843, "bond_order": 0.87, "charge": -0.8, "hydrogen_bonds_accepted": 1, "angle_from_the_leaving_atom": 102}, {"atoms": "Ti6–O9", "group": "OH", "length_ang": 1.822, "bond_order": 0.96, "charge": -0.8, "hydrogen_bonds_accepted": 0, "angle_from_the_leaving_atom": 112}], "highest_filled_eV": -11.124, "lowest_empty_eV": 0.459}, "etchant_with_its_waters": {"molecules": "F⁻ + H₂O", "highest_filled_eV": -10.599}}, "mechanism": "binding first: the metal takes a new group, beside its waters or in place of one, and the bond breaks afterwards", "lowest_path_found": [{"point": "the reactants' complex", "molecules": "Ti₂H₆O₇ + F⁻ + H₂O", "free_energy_at_25_C_kJ_per_mol": {"ωB97M-V": -30.6, "PBE0-D3(BJ)": -36.6, "r²SCAN-D4": -45.2, "LC-ωPBE-D3(BJ)": -26.1, "ωB97M-V in C-PCM": -34.5}, "energy_without_thermal_terms_by_ωB97M-V_kJ_per_mol": -91.2, "centre": "Ti6", "centre's_charge": 1.5, "centre's_neighbours": [{"atoms": "Ti6–O5", "group": "O(Ti), which leaves", "length_ang": 1.833, "bond_order": 0.88, "charge": -0.79, "hydrogen_bonds_accepted": 0}, {"atoms": "Ti6–O7", "group": "OH", "length_ang": 1.798, "bond_order": 1.04, "charge": -0.81, "hydrogen_bonds_accepted": 0, "angle_from_the_leaving_atom": 106}, {"atoms": "Ti6–O8", "group": "OH", "length_ang": 1.821, "bond_order": 0.97, "charge": -0.82, "hydrogen_bonds_accepted": 0, "angle_from_the_leaving_atom": 107}, {"atoms": "Ti6–O9", "group": "OH", "length_ang": 1.833, "bond_order": 0.95, "charge": -0.81, "hydrogen_bonds_accepted": 0, "angle_from_the_leaving_atom": 112}], "imaginary_modes_counted_as_real_per_cm": ["17i"]}, {"point": "saddle 1", "what": "Between the two ends of its descents, Ti6–F10 forms.", "unstable_mode_per_cm": "133i", "that_mode_mostly_changes": ["Ti6–F10"], "free_energy_at_25_C_kJ_per_mol": {"ωB97M-V": -13.0, "PBE0-D3(BJ)": -12.7, "r²SCAN-D4": -26.2, "LC-ωPBE-D3(BJ)": -4.8, "ωB97M-V in C-PCM": -22.7}, "energy_without_thermal_terms_by_ωB97M-V_kJ_per_mol": -76.9, "centre": "Ti6", "centre's_charge": 1.51, "centre's_neighbours": [{"atoms": "Ti6–O5", "group": "O(Ti), which leaves", "length_ang": 1.826, "bond_order": 0.9, "charge": -0.78, "hydrogen_bonds_accepted": 0}, {"atoms": "Ti6–O7", "group": "OH", "length_ang": 1.841, "bond_order": 0.91, "charge": -0.84, "hydrogen_bonds_accepted": 0, "angle_from_the_leaving_atom": 116}, {"atoms": "Ti6–O8", "group": "OH", "length_ang": 1.824, "bond_order": 0.99, "charge": -0.79, "hydrogen_bonds_accepted": 0, "angle_from_the_leaving_atom": 106}, {"atoms": "Ti6–O9", "group": "OH", "length_ang": 1.828, "bond_order": 0.94, "charge": -0.83, "hydrogen_bonds_accepted": 0, "angle_from_the_leaving_atom": 111}, {"atoms": "Ti6–F10", "group": "F", "length_ang": 2.674, "bond_order": 0.09, "charge": -0.7, "hydrogen_bonds_accepted": 2, "angle_from_the_leaving_atom": 81}]}, {"point": "intermediate 1", "what": "an intermediate with the bond whole, and a new group other than water on the metal", "molecules": "Ti₂H₄O₆F⁻ + 2 H₂O", "free_energy_at_25_C_kJ_per_mol": {"ωB97M-V": -50.7, "PBE0-D3(BJ)": -55.3, "r²SCAN-D4": -59.3, "LC-ωPBE-D3(BJ)": -48.7, "ωB97M-V in C-PCM": -61.2}, "energy_without_thermal_terms_by_ωB97M-V_kJ_per_mol": -114.5, "centre": "Ti6", "centre's_charge": 1.46, "centre's_neighbours": [{"atoms": "Ti6–O5", "group": "O(Ti), which leaves", "length_ang": 1.864, "bond_order": 0.77, "charge": -0.8, "hydrogen_bonds_accepted": 0}, {"atoms": "Ti6–O7", "group": "O", "length_ang": 1.68, "bond_order": 1.65, "charge": -0.8, "hydrogen_bonds_accepted": 1, "angle_from_the_leaving_atom": 110}, {"atoms": "Ti6–O8", "group": "OH", "length_ang": 1.877, "bond_order": 0.78, "charge": -0.84, "hydrogen_bonds_accepted": 1, "angle_from_the_leaving_atom": 109}, {"atoms": "Ti6–F10", "group": "F", "length_ang": 1.848, "bond_order": 0.67, "charge": -0.58, "hydrogen_bonds_accepted": 0, "angle_from_the_leaving_atom": 109}]}, {"point": "saddle 2", "what": "Between the two ends of its descents, Ti6–O5 breaks.", "unstable_mode_per_cm": "109i", "that_mode_mostly_changes": ["O5–Ti6"], "free_energy_at_25_C_kJ_per_mol": {"ωB97M-V": -9.0, "PBE0-D3(BJ)": -8.8, "r²SCAN-D4": -17.4, "LC-ωPBE-D3(BJ)": -5.4, "ωB97M-V in C-PCM": -22.4}, "energy_without_thermal_terms_by_ωB97M-V_kJ_per_mol": -71.1, "centre": "Ti6", "centre's_charge": 1.54, "centre's_neighbours": [{"atoms": "Ti6–O5", "group": "O(Ti), which leaves", "length_ang": 2.845, "bond_order": 0.08, "charge": -0.78, "hydrogen_bonds_accepted": 1}, {"atoms": "Ti6–O7", "group": "OH", "length_ang": 1.799, "bond_order": 1.02, "charge": -0.81, "hydrogen_bonds_accepted": 0, "angle_from_the_leaving_atom": 80}, {"atoms": "Ti6–O8", "group": "OH", "length_ang": 1.839, "bond_order": 0.9, "charge": -0.85, "hydrogen_bonds_accepted": 0, "angle_from_the_leaving_atom": 65}, {"atoms": "Ti6–O9", "group": "OH", "length_ang": 1.794, "bond_order": 1.04, "charge": -0.8, "hydrogen_bonds_accepted": 0, "angle_from_the_leaving_atom": 82}, {"atoms": "Ti6–F10", "group": "F", "length_ang": 1.817, "bond_order": 0.77, "charge": -0.53, "hydrogen_bonds_accepted": 0, "angle_from_the_leaving_atom": 168}]}, {"point": "the products' complex", "molecules": "TiH₃O₄⁻ + TiH₃O₃F + H₂O", "free_energy_at_25_C_kJ_per_mol": {"ωB97M-V": -20.9, "PBE0-D3(BJ)": -26.2, "r²SCAN-D4": -29.1, "LC-ωPBE-D3(BJ)": -21.9, "ωB97M-V in C-PCM": -28.1}, "energy_without_thermal_terms_by_ωB97M-V_kJ_per_mol": -83.8, "centre": "Ti6", "centre's_charge": 1.55, "centre's_neighbours": [{"atoms": "Ti6–O5", "group": "OH(Ti), which leaves", "length_ang": 3.815, "bond_order": 0, "charge": -0.84, "hydrogen_bonds_accepted": 1}, {"atoms": "Ti6–O7", "group": "OH", "length_ang": 1.807, "bond_order": 1.0, "charge": -0.83, "hydrogen_bonds_accepted": 0}, {"atoms": "Ti6–O8", "group": "OH", "length_ang": 1.799, "bond_order": 1.02, "charge": -0.82, "hydrogen_bonds_accepted": 0}, {"atoms": "Ti6–O9", "group": "OH", "length_ang": 1.793, "bond_order": 1.05, "charge": -0.81, "hydrogen_bonds_accepted": 0}, {"atoms": "Ti6–F10", "group": "F", "length_ang": 1.824, "bond_order": 0.74, "charge": -0.54, "hydrogen_bonds_accepted": 0}]}], "barrier": {"at_25_C_kJ_per_mol": {"ωB97M-V": 41.8, "PBE0-D3(BJ)": 46.5, "r²SCAN-D4": 41.9, "LC-ωPBE-D3(BJ)": 43.4, "ωB97M-V in C-PCM": 38.9}, "range_over_the_methods_kJ_per_mol": 7.6, "that_range_as_percent_of_ωB97M-V's_barrier": 18, "by_ωB97M-V_it_runs": "from intermediate 1 to saddle 2", "its_parts_by_ωB97M-V_kJ_per_mol": {"energy_in_a_vacuum": 48.6, "the_continuum": -5.2, "zero_point_energy": -4.8, "thermal_enthalpy": -2.4, "minus_T_times_entropy": 5.6}, "the_same_rise_by_the_structures'_B3LYP-D4_kJ_per_mol": 49.3}, "rates": [{"celsius": 25, "barrier_by_ωB97M-V_kJ_per_mol": 41.8, "log10_of_the_rate_per_second_with_1_mol_per_L_of_etchant": {"ωB97M-V": 5.5, "PBE0-D3(BJ)": 4.6, "r²SCAN-D4": 5.4, "LC-ωPBE-D3(BJ)": 5.2, "ωB97M-V in C-PCM": 6.0}}, {"celsius": 80, "barrier_by_ωB97M-V_kJ_per_mol": 42.5, "log10_of_the_rate_per_second_with_1_mol_per_L_of_etchant": {"ωB97M-V": 6.6, "PBE0-D3(BJ)": 5.9, "r²SCAN-D4": 6.6, "LC-ωPBE-D3(BJ)": 6.3, "ωB97M-V in C-PCM": 7.0}}], "another_path": {"mechanism": "binding first: the metal takes a new group, beside its waters or in place of one, and the bond breaks afterwards", "points": ["the reactants' complex", "saddle 1", "intermediate 1", {"point": "saddle 3", "what": "Between the two ends of its descents, H13 moves from O11 to O5 and H18 moves from O8 to O11.", "unstable_mode_per_cm": "870i", "that_mode_mostly_changes": ["O5–H13", "O11–H13", "O8–H18"], "free_energy_at_25_C_kJ_per_mol": {"ωB97M-V": 5.3, "PBE0-D3(BJ)": 2.9, "r²SCAN-D4": -10.9, "LC-ωPBE-D3(BJ)": 2.6, "ωB97M-V in C-PCM": 5.0}, "energy_without_thermal_terms_by_ωB97M-V_kJ_per_mol": -55.5, "centre": "Ti6", "centre's_charge": 1.46, "centre's_neighbours": [{"atoms": "Ti6–O5", "group": "O(Ti), which leaves", "length_ang": 1.961, "bond_order": 0.58, "charge": -0.86, "hydrogen_bonds_accepted": 1}, {"atoms": "Ti6–O7", "group": "O", "length_ang": 1.659, "bond_order": 1.81, "charge": -0.77, "hydrogen_bonds_accepted": 0, "angle_from_the_leaving_atom": 108}, {"atoms": "Ti6–O8", "group": "OH", "length_ang": 2.006, "bond_order": 0.53, "charge": -0.84, "hydrogen_bonds_accepted": 1, "angle_from_the_leaving_atom": 89}, {"atoms": "Ti6–O9", "group": "OH₂", "length_ang": 2.148, "bond_order": 0.32, "charge": -0.73, "hydrogen_bonds_accepted": 0, "angle_from_the_leaving_atom": 86}, {"atoms": "Ti6–F10", "group": "F", "length_ang": 1.88, "bond_order": 0.61, "charge": -0.61, "hydrogen_bonds_accepted": 0, "angle_from_the_leaving_atom": 141}], "other_changing_bonds": [{"atoms": "O5–H13", "length_ang": 1.304, "bond_order": 0.33}, {"atoms": "O8–H18", "length_ang": 1.368, "bond_order": 0.29}, {"atoms": "O11–H13", "length_ang": 1.138, "bond_order": 0.49}, {"atoms": "O11–H18", "length_ang": 1.097, "bond_order": 0.54}]}, {"point": "intermediate 2", "what": "an intermediate with the bond whole, and a new group other than water on the metal", "molecules": "Ti₂H₈O₈F⁻", "free_energy_at_25_C_kJ_per_mol": {"ωB97M-V": -38.1, "PBE0-D3(BJ)": -24.2, "r²SCAN-D4": -40.1, "LC-ωPBE-D3(BJ)": -30.5, "ωB97M-V in C-PCM": -45.6}, "energy_without_thermal_terms_by_ωB97M-V_kJ_per_mol": -110.5, "centre": "Ti6", "centre's_charge": 1.44, "centre's_neighbours": [{"atoms": "Ti6–O5", "group": "OH(Ti), which leaves", "length_ang": 2.024, "bond_order": 0.47, "charge": -0.84, "hydrogen_bonds_accepted": 0}, {"atoms": "Ti6–O7", "group": "O", "length_ang": 1.657, "bond_order": 1.84, "charge": -0.76, "hydrogen_bonds_accepted": 0, "angle_from_the_leaving_atom": 103}, {"atoms": "Ti6–O8", "group": "OH", "length_ang": 1.917, "bond_order": 0.71, "charge": -0.86, "hydrogen_bonds_accepted": 1, "angle_from_the_leaving_atom": 89}, {"atoms": "Ti6–O9", "group": "OH₂", "length_ang": 2.164, "bond_order": 0.3, "charge": -0.74, "hydrogen_bonds_accepted": 0, "angle_from_the_leaving_atom": 78}, {"atoms": "Ti6–F10", "group": "F", "length_ang": 1.889, "bond_order": 0.59, "charge": -0.62, "hydrogen_bonds_accepted": 0, "angle_from_the_leaving_atom": 148}]}, {"point": "saddle 4", "what": "Between the two ends of its descents, Ti6–O5 breaks.", "unstable_mode_per_cm": "74i", "that_mode_mostly_changes": ["O5–Ti6"], "free_energy_at_25_C_kJ_per_mol": {"ωB97M-V": -13.0, "PBE0-D3(BJ)": -12.6, "r²SCAN-D4": -21.0, "LC-ωPBE-D3(BJ)": -10.3, "ωB97M-V in C-PCM": -21.4}, "energy_without_thermal_terms_by_ωB97M-V_kJ_per_mol": -73.4, "centre": "Ti6", "centre's_charge": 1.52, "centre's_neighbours": [{"atoms": "Ti6–O5", "group": "OH(Ti), which leaves", "length_ang": 3.03, "bond_order": 0.06, "charge": -0.86, "hydrogen_bonds_accepted": 0}, {"atoms": "Ti6–O7", "group": "OH", "length_ang": 1.789, "bond_order": 1.07, "charge": -0.79, "hydrogen_bonds_accepted": 0, "angle_from_the_leaving_atom": 78}, {"atoms": "Ti6–O8", "group": "OH", "length_ang": 1.832, "bond_order": 0.96, "charge": -0.8, "hydrogen_bonds_accepted": 0, "angle_from_the_leaving_atom": 177}, {"atoms": "Ti6–O9", "group": "OH", "length_ang": 1.78, "bond_order": 1.09, "charge": -0.78, "hydrogen_bonds_accepted": 0, "angle_from_the_leaving_atom": 74}, {"atoms": "Ti6–F10", "group": "F", "length_ang": 1.832, "bond_order": 0.69, "charge": -0.56, "hydrogen_bonds_accepted": 0, "angle_from_the_leaving_atom": 73}]}, "the products' complex"], "barrier_at_25_C_kJ_per_mol": {"ωB97M-V": 56.0, "PBE0-D3(BJ)": 58.2, "r²SCAN-D4": 48.4, "LC-ωPBE-D3(BJ)": 51.3, "ωB97M-V in C-PCM": 66.3}}, "net_reaction": {"about": "That bond's reaction with the neutral reagent, between separate molecules in the continuum with no explicit water, each at 1 mol/L but for water, which is pure. Against eight measured equilibria, ωB97M-V's net reactions are 28 kJ/mol (109%) too favourable for the four in which HF replaces a borate's OH, and 6 (47%) off on average for the rest. Against the NBS tables (Wagman et al., J. Phys. Chem. Ref. Data 11, Suppl. 2, 1982), ωB97M-V in SMD hydrates a lone HF 14 kJ/mol (43%) too weakly, and a water 4 kJ/mol (16%) too strongly, which by itself makes the side with HF too high.", "smiles": "F + [OH][Ti]([OH])([OH])[O][Ti]([OH])([OH])[OH] >> [OH][Ti]([OH])([OH])[F] + [OH][Ti]([OH])([OH])[OH]", "free_energy_at_25_C_kJ_per_mol": {"ωB97M-V": -37.7, "PBE0-D3(BJ)": -33.2, "r²SCAN-D4": -36.6, "LC-ωPBE-D3(BJ)": -39.4, "CCSD(T)": -19.1, "ωB97M-V in C-PCM": -35.1}, "energy_without_thermal_terms_by_ωB97M-V_kJ_per_mol": -18.0}, "starts_in_the_search": 10474, "series": ["M(OH)₃–OM(OH)₃, in which what changes is the element M", "Ti(OH)₃–OTi(OH)₃ with each etchant"], "structures_ang": {"the separate cluster": ["O -1.790 0.089 1.139", "Ti -1.067 1.429 0.166", "O -0.587 2.858 1.194", "O -2.197 2.038 -1.131", "O 0.405 0.627 -0.563", "Ti 1.207 -0.985 -0.468", "O 2.856 -0.917 0.282", "O 0.030 -1.947 0.574", "O 1.415 -1.752 -2.107", "H -1.312 -0.775 1.121", "H -0.229 2.789 2.094", "H -2.827 1.477 -1.610", "H 3.134 -0.312 0.989", "H 0.258 -2.747 1.076", "H 0.703 -1.872 -2.757"], "the reactants' complex": ["O -3.513 -1.179 0.447", "Ti -1.738 -0.832 0.138", "O -1.312 -1.115 -1.617", "O -0.723 -1.935 1.142", "O -1.256 0.879 0.523", "Ti 0.325 1.807 0.521", "O 1.458 0.882 1.566", "O 0.955 1.771 -1.187", "O 0.111 3.547 1.058", "F 1.795 -1.533 0.820", "O 1.446 -0.894 -1.678", "H -4.234 -0.566 0.232", "H -0.342 -1.101 -1.811", "H 0.279 -1.850 1.062", "H 1.655 -0.083 1.326", "H 1.216 0.876 -1.519", "H 0.125 3.838 1.984", "H 1.657 -1.196 -0.748", "H 2.095 -1.315 -2.260"], "saddle 1": ["O -3.412 -1.354 0.574", "Ti -1.676 -0.997 0.113", "O -1.555 -0.881 -1.703", "O -0.559 -2.308 0.693", "O -1.003 0.524 0.839", "Ti 0.560 1.464 0.922", "O 1.803 0.854 2.136", "O 0.135 3.084 1.644", "O 1.163 1.863 -0.757", "F 1.560 -0.926 0.262", "O 1.126 -0.504 -2.217", "H -3.790 -1.201 1.455", "H -0.644 -0.790 -2.078", "H 0.370 -1.937 0.597", "H 2.113 -0.003 1.774", "H -0.575 3.659 1.315", "H 1.237 1.159 -1.441", "H 1.390 -0.799 -1.295", "H 1.756 -0.906 -2.833"], "intermediate 1": ["O 1.856 0.554 1.746", "Ti 1.494 -0.788 0.572", "O 3.101 -1.617 0.173", "O 0.331 -1.975 1.318", "O 0.734 -0.130 -0.904", "Ti -0.695 0.856 -1.584", "O -0.710 2.384 -0.886", "O -2.293 -0.043 -1.184", "O 0.746 2.977 1.294", "F -0.515 1.010 -3.417", "O -1.929 -2.512 -0.080", "H -2.700 -2.708 0.474", "H 3.135 -2.479 -0.271", "H -0.510 -2.222 0.846", "H 1.483 1.470 1.617", "H -3.020 0.411 -0.729", "H 0.209 2.799 0.474", "H 1.404 3.637 1.026", "H -2.119 -1.627 -0.484"], "saddle 2": ["O 0.942 1.364 -1.601", "Ti 1.503 0.793 0.119", "O 2.125 -0.994 0.059", "O 2.803 1.934 0.818", "O 0.098 0.780 1.040", "Ti -2.456 0.260 -0.099", "O -2.038 -1.381 0.510", "O -2.446 1.555 1.206", "O -1.596 0.686 -1.615", "F -4.211 0.176 -0.562", "O 0.175 -2.832 0.124", "H 1.542 1.339 -2.362", "H 2.956 -1.195 -0.400", "H 2.671 2.462 1.619", "H -1.207 -1.920 0.370", "H -1.508 1.614 1.498", "H -0.637 0.967 -1.713", "H 0.340 -3.408 0.885", "H 0.944 -2.199 0.105"], "the products' complex": ["O 0.400 -0.972 2.035", "Ti -1.241 -0.135 1.601", "O -2.040 -1.074 0.156", "O -2.256 -0.130 2.920", "O -0.869 1.638 1.037", "Ti 0.356 0.514 -2.397", "O 1.624 -0.704 -1.981", "O -1.270 -0.237 -2.226", "O 0.468 1.857 -1.213", "F 0.582 1.116 -4.103", "O 2.601 -0.917 0.501", "H 0.562 -1.338 2.917", "H -2.923 -1.465 0.225", "H 3.089 -0.114 0.740", "H 2.020 -0.788 -1.066", "H -1.610 -0.600 -1.351", "H -0.037 1.848 -0.342", "H 1.801 -0.922 1.095", "H -1.256 2.424 1.449"], "saddle 3": ["O -1.045 2.977 -0.334", "Ti 0.461 1.882 -0.126", "O 1.358 1.781 -1.564", "O 1.486 2.529 1.300", "O -0.083 0.124 0.255", "Ti -0.340 -1.521 -0.781", "O -1.663 -1.305 -1.758", "O -1.105 -2.377 0.863", "O 1.174 -0.754 -2.099", "F 0.522 -3.144 -1.178", "O -1.014 -0.497 2.395", "H -1.314 3.321 -1.199", "H -0.567 -0.041 1.454", "H 2.036 -1.194 -2.039", "H 2.437 2.694 1.223", "H -0.633 -3.168 1.165", "H 1.338 0.240 -1.977", "H -1.155 -1.447 1.865", "H -1.890 -0.101 2.535"], "intermediate 2": ["O -0.676 -3.170 0.199", "Ti -0.540 -1.345 0.465", "O 1.360 -1.321 0.222", "O -1.625 -0.840 -0.914", "O -0.236 0.708 0.785", "Ti 0.201 2.084 -0.633", "O 0.268 3.502 0.222", "O -1.558 1.840 -1.356", "O 2.106 1.091 -0.376", "F 0.960 2.448 -2.325", "O -1.223 -1.332 2.210", "H 0.204 0.881 1.631", "H 1.801 -2.145 -0.033", "H -1.740 0.124 -1.133", "H -0.215 -3.878 0.673", "H -2.297 2.292 -0.921", "H 2.691 1.137 -1.148", "H 1.952 0.113 -0.171", "H -1.434 -2.193 2.603"], "saddle 4": ["O -0.630 -1.097 2.024", "Ti -0.916 0.754 1.679", "O -2.376 1.365 2.685", "O 0.478 1.632 2.027", "O -1.313 0.871 -0.147", "Ti -0.173 -1.333 -1.886", "O -0.534 -2.206 -0.367", "O 0.454 -2.646 -2.999", "O 1.092 -0.086 -1.782", "F -1.675 -0.705 -2.728", "O 2.305 1.368 0.062", "H 0.152 -1.382 2.521", "H -2.284 2.069 3.343", "H 2.499 2.253 -0.281", "H -0.576 -1.820 0.562", "H 1.077 -2.443 -3.717", "H 1.539 0.469 -1.073", "H 1.657 1.511 0.806", "H -0.777 1.429 -0.729"]}, "run_times": ["search by a learned potential (OrbMol-v2) plus a model of solvation, 5 runs (4 to 19 atoms): 24 to 830 s each on 16 vCPUs (AMD EPYC, Intel Xeon).", "convergence of saddles, with the descents to their ends, by B3LYP-D4 in C-PCM water, in PySCF, 8 runs (19 atoms): 430 to 892 s each on 8 vCPUs (AMD EPYC, Intel Xeon).", "relaxation of the lowest candidates by B3LYP-D4 in C-PCM water, in PySCF, 8 runs (15 to 19 atoms): 267 to 652 s each on 8 vCPUs (AMD EPYC, Intel Xeon).", "vibrations by B3LYP-D4 in C-PCM water, in PySCF, 10 runs (15 to 19 atoms): 313 to 902 s each on 16 vCPUs (AMD EPYC, Intel Xeon).", "def2-TZVPD single points in PySCF, in four functionals in SMD water, and in ωB97M-V also in C-PCM and a vacuum, 20 runs (2 to 19 atoms): 11 to 1,361 s each on 4 vCPUs (AMD EPYC, Intel Xeon).", "search by a learned potential (OrbMol-v2) plus a model of solvation, 4 runs (2 to 9 atoms): 11 to 205 s each on 4 vCPUs (AMD EPYC, Intel Xeon).", "relaxation of the lowest candidates by B3LYP-D4 in C-PCM water, in PySCF, 4 runs (2 to 9 atoms): 12 to 163 s each on 4 vCPUs (AMD EPYC).", "vibrations by B3LYP-D4 in C-PCM water, in PySCF, 4 runs (2 to 9 atoms): 7 to 149 s each on 4 vCPUs (AMD EPYC)."]}